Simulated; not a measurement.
{"formula": "BiRuSbO6", "space_group": "P-31c", "property": "band gap", "method": {"name": "HSE06, without phonons or spin–orbit coupling", "program": "dft", "known_error": "In our one test on a magnet of a 4d or 5d metal HSE06's gap was about 2 eV wider than the measured one, and in 44 magnetic insulators of 3d metals it missed by 0.7 eV on average."}, "notes": ["Spin–orbit coupling, which is left out, may narrow this gap.", "In our tests on 266 insulators with bismuth, it took 0.45 eV off the gap in the median, and up to 1.7.", "HSE06's band edges were sought on its k-mesh, at points where the ground state's bands lie at or near their edges, and where its own levels pointed to a narrower gap. So a place that symmetry doesn't fix is usually taken from those bands, and is only rough.", "HSE06 with spin–orbit coupling isn't set up here for magnets.", "Coordinates of k are in the reciprocal axes of the conventional cell.", "The remaining notes are on the crystal's structure and ground state.", "The ground state's two gaps alone don't show whether spin–orbit coupling has inverted the bands.", "The magnetic orders were compared without spin–orbit coupling, which is strong on Ru, and can change which is lowest.", "r²SCAN can choose the wrong magnetic order, or give one to a crystal that really has none."], "caution": "Some of these results are doubtful; see the notes after them.", "structure": {"cell": {"a": 5.279, "c": 9.874}, "sites": [["Bi", "2b", 0, 0, 0], ["Ru", "2c", "1/3", "2/3", 0.25], ["Sb", "2d", "2/3", "1/3", 0.25], ["O", "12i", 0.0002, 0.3682, 0.1401]], "relaxed_in": "r²SCAN", "starting_structure": "a calculated one from the Alexandria database"}, "values": {"band_gap_eV": 1.75, "gap_type": "indirect, but nearly direct", "valence_top_at": "near k = (0.66, −0.33, 0.1)", "conduction_bottom_at": "L", "least_direct_gap_eV": 1.77, "least_direct_gap_at": "near k = (0.66, −0.33, 0.05)", "band_gap_with_spin_orbit_eV": null}, "ground_state": {"method": "r²SCAN", "program": "dft", "energy_above_hull_meV_per_atom": 69, "band_gap_eV": 0.25, "band_gap_with_spin_orbit_eV": 0.14, "magnetic_order": "antiferromagnetic"}, "notes_on_the_results": {"notes": ["HSE06 can hold up moments and open a false gap in a compound of a 4d or 5d metal that is really a metal, as many ruthenates and molybdates are."]}, "run_times": {"this_property": ["HSE06 single point with band energies, 2 runs (18 atoms, 48 k-points, spin-polarised): 95 s (bands at 1 k-point) and 1.9 min (bands at 5 k-points) on 16 vCPUs (AMD EPYC)."]}}